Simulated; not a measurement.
{"formula": "CuC3N3H4Cl", "space_group": "P-1", "property": "band gap", "method": {"name": "HSE06, without phonons or spin–orbit coupling, but for the values that name the coupling", "program": "dft", "known_error": "In our tests on 80 compounds of Cu or Ag, HSE06 missed the measured gap by 0.35 eV on average, and was usually too narrow."}, "notes": ["Coordinates of k are in the reciprocal axes of the conventional cell.", "The remaining notes are on the crystal's structure and ground state.", "r²SCAN binds monovalent Cu in halides too weakly against divalent Cu and the metal, by 0.3 to 0.5 eV for each Cu atom in our tests against measurement. So it makes the real CuCl, CuBr and CuI unstable, and halides with less Cu too stable."], "structure": {"cell": {"a": 6.503, "b": 6.576, "c": 6.653, "alpha": 81.19, "beta": 66.52, "gamma": 87.49}, "sites": [["Cu", "2i", 0.0062, 0.2683, 0.4738], ["C", "2i", 0.2579, 0.8032, 0.7881], ["C", "2i", 0.3009, 0.1343, 0.7116], ["C", "2i", 0.456, 0.0472, 0.1063], ["N", "2i", 0.1222, 0.8714, 0.6906], ["N", "2i", 0.1487, 0.0843, 0.6436], ["N", "2i", 0.3739, 0.9626, 0.8023], ["H", "2i", 0.28, 0.6453, 0.8477], ["H", "2i", 0.3065, 0.9628, 0.2288], ["H", "2i", 0.3665, 0.2874, 0.6928], ["H", "2i", 0.4163, 0.2088, 0.077], ["Cl", "2i", 0.2804, 0.533, 0.2952]], "relaxed_in": "r²SCAN+rVV10", "starting_structure": "a measured one from the Crystallography Open Database"}, "values": {"band_gap_eV": 3.78, "gap_type": "indirect", "valence_top_at": "zone-boundary point k = (0, 0.5, 0)", "conduction_bottom_at": "zone-boundary point k = (0.5, 0, 0.5)", "least_direct_gap_eV": 3.84, "least_direct_gap_at": "zone-boundary point k = (0.5, 0, 0.5)", "band_gap_with_spin_orbit_eV": 3.76}, "ground_state": {"method": "r²SCAN+rVV10", "program": "dft", "energy_above_hull_meV_per_atom": 238, "band_gap_eV": 2.39, "magnetic_order": "none"}, "notes_on_the_results": {"notes": ["The gap with spin–orbit coupling is HSE06's, less the 0.02 eV that the coupling takes from the gap in r²SCAN on this structure.", "The remaining notes are on the crystal's structure and ground state.", "Its volume ends 6% smaller than in the measured structure from which it began. The calculation leaves out thermal and zero-point expansion."]}, "run_times": {"this_property": ["HSE06 single point with band energies (24 atoms, 48 k-points, bands at 4 k-points): 58 s on 16 vCPUs (AMD EPYC).", "r²SCAN single point (24 atoms, 48 k-points): 16 s on 4 vCPUs (AMD EPYC).", "r²SCAN single point (24 atoms, 150 k-points): 13 s on 16 vCPUs (AMD EPYC).", "r²SCAN single point with band energies, 2 runs (24 atoms, 48 k-points): 8 s (bands at 38 k-points) and 16 s (bands at 156 k-points) on 16 vCPUs (AMD EPYC).", "r²SCAN+SOC single point with band energies (24 atoms, 48 k-points, with a search for the band edges over many further k-points): 17 s on 16 vCPUs (AMD EPYC).", "Together these used 31 vCPU-minutes.", "Of these, the runs added for a study of the band edges with spin–orbit coupling (methods run: r²SCAN, r²SCAN+SOC) used 15 vCPU-minutes.", "A calculation may also rest on runs that weren't added for it."]}}